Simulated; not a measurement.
{"formula": "MoNi2Au", "space_group": "P4/mmm", "property": "orbital make-up of the electronic states", "method": {"name": "r²SCAN, with Löwdin's projections of the states", "program": "our DFT code", "known_error": "In our tests on 61 crystals, our DFT code and VASP agreed within 0.05 eV on a centre and 1 point on a share nine times in ten, but another choice of orbitals often changes a share by 10 to 60% of itself, and typically moves a centre by 0.1 eV, or by 0.3 for an early metal's d and 0.7 for a metal's p."}, "notes": ["Our DFT code projects the states on free atoms' orbitals, made orthogonal by Löwdin's method, and our own script averages over energy, so counts and shares are approximate.", "A shell's centre is the mean energy of the middle 80% of its filled states, over all its element's atoms, and its marks are the means around their 10% and 90% points. Its count includes its share of the bonds, so a formally empty shell has one too.", "Energies are from the Fermi level, and states are counted down to −12 eV, or −17 for Mo 4d. A shell may have gaps between its marks, so its centre is a mean and needn't be a level. Weight in a distant band can pull a mark far out, and the centre too.", "Densities of states are of both spins, and are converged to about 5%, except beside narrow peaks and in dips. Those at the Fermi level are averaged over about 0.1 eV, so beside a steep edge they take in its tail.", "The rest of the states lies in shells that aren't named, such as most elements' outer s, or in no orbital, as between the atoms. Most metals' empty p shells aren't projected on, so their neighbours' counts and shares take in part of that weight.", "These states are calculated without spin–orbit coupling, which would split Au 5d."], "structure": {"cell": {"a": 2.692, "c": 7.42}, "sites": [["Mo", "1a", 0, 0, 0], ["Ni", "2h", 0.5, 0.5, 0.2376], ["Au", "1b", 0, 0, 0.5]], "relaxed_in": "r²SCAN", "starting_structure": "a calculated one from the Alexandria database"}, "values": {"filled_shells": {"Mo 4d": {"electrons_per_atom": 5.3, "centre_eV": -2.95, "lower_mark_eV": -4.9, "upper_mark_eV": -0.6}, "Ni 3d": {"electrons_per_atom": 8.8, "centre_eV": -1.82, "lower_mark_eV": -3.7, "upper_mark_eV": -0.7}, "Au 5d": {"electrons_per_atom": 9.7, "centre_eV": -4.86, "lower_mark_eV": -6.7, "upper_mark_eV": -2.2}}, "states_at_the_fermi_level_per_eV_per_atom": 0.63, "mean_states_per_eV_per_atom_in_ranges_from_the_fermi_level": {"−1.5 to 0 eV": 1.57, "−0.3 to 0 eV": 0.73, "0 to 0.3 eV": 0.67, "0 to 1.5 eV": 0.62}, "shares_at_the_fermi_level_percent": {"Ni 3d": 49, "Mo 4d": 32, "Au 5d": 6, "the rest": 13}, "states_at_the_fermi_level_per_eV_per_atom_of_its_element": {"Mo 4d": 0.8, "Ni 3d": 0.61, "Au 5d": 0.15}}, "ground_state": {"method": "r²SCAN", "program": "our DFT code", "energy_above_hull_meV_per_atom": 95, "magnetic_order": "none"}, "notes_on_the_results": {"notes": ["Within 1.5 eV of the Fermi level the density of states, per eV and atom and averaged over about 0.1 eV, is highest (2.62) at the lower end of that range. Within 1.5 eV of the Fermi level it is lowest (0.45) at +1.05 eV."]}, "run_times": {"this_property": ["Our DFT code, r²SCAN single point with density of states (4 atoms, 845 k-points, 5,184-point k-mesh for the density of states): 30 s on 4 vCPUs (Intel Xeon)."]}}